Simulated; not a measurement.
{"formula": "RhSi", "space_group": "P2_1/c", "property": "a structure, formation energy and energy above competing phases from up to four learned potentials", "method": {"name": "a look by learned potentials, starting from the crystal as relaxed in r²SCAN", "program": "UPET 0.3.1; MACE 0.3.16; ASE 3.30", "run_in": "the learned potential PET-MAD", "as_run": ["Learned potentials relaxed the crystal again, with its symmetry kept, so the structure and all values here come from their relaxations and not from DFT's. They give no moments and no gap. This is PET-MAD's structure."], "in_general": "Up to four learned potentials, and not DFT, relax the crystal, its elements and its likeliest competing phases: PET-MAD 1.6 and PET-OMATPES, which learned r²SCAN, and PET-OMat and MACE-MPA-0, which learned PBE. The first that suits it gives the values. None has dispersion or tells magnetic orders apart. For nine in ten dense, nonmagnetic crystals, volume was within 1% of r²SCAN's, and energy above competing phases within 25 meV per atom. ASE relaxes each structure, and our own scripts compare their energies. A gas is taken as a solid, with a fixed correction to r²SCAN's gas in the potentials that learned that functional."}, "notes": ["potential | learned from | space group | volume (Å³ per atom) | formation energy (eV per atom) | height above the lowest mixture (meV per atom) | height above the formula's lowest other listed structure (meV per atom)", "Fixed settings of the potentials' relaxations of a crystal and its competing phases, unless a run says otherwise: BFGS moves the atoms and the cell together, in steps of up to 0.15 Å, until the forces are under 0.003 eV/Å or ten energies in a row lie within 0.04 meV per atom. It stops after 300 steps, or fewer in a cell of over 20 atoms, and has then settled only if its energy moved by under 2 meV per atom in the last fifth of those steps."], "values": {"volume_in_a_learned_potential_at_its_own_relaxed_structure_in_Å³_per_atom": 13.26, "formation_energy_in_a_learned_potential_at_its_own_relaxed_structures_in_eV_per_atom": -0.821, "energy_above_competing_phases_in_a_learned_potential_at_its_own_relaxed_structures_in_meV_per_atom": 21}, "structure": {"cell": {"a": 4.563, "b": 4.567, "c": 5.584, "beta": 114.92}, "sites": [["Rh", "4e", 0.2, 0.1432, 0.3802], ["Si", "4e", 0.2851, 0.646, 0.5555]], "relaxed_in": "r²SCAN", "starting_structure": "a measured one from the Crystallography Open Database"}, "notes_on_the_results": {"notes": ["Learned potentials relaxed the crystal again, with its symmetry kept, so the structure and all values here come from their relaxations and not from DFT's. They give no moments and no gap. This is PET-MAD's structure.", "Relaxed RhSi: space group P2_1/c, 8 atoms in the primitive cell, 13.26 Å³ per atom, 8.20 g/cm³", "{\"group\": \"P2_1/c\", \"cell\": {\"a\": 4.559, \"b\": 4.585, \"c\": 5.608, \"beta\": 115.24}, \"sites\": [[\"Rh\", \"4e\", 0.2002, 0.1419, 0.3788], [\"Si\", \"4e\", 0.2836, 0.6458, 0.5536]]}", "Neighbours: Rh has 7 Si (6 at 2.41 to 2.58 and 1 at 3.05 Å) and 6 Rh at 2.80 to 3.00 Å. Si has 7 Rh (6 at 2.41 to 2.58 and 1 at 3.05 Å) and 4 Si (1 at 2.66, 1 at 2.74 and 2 at 2.96 Å).", "PET-MAD | r²SCAN | P2_1/c | 13.26 | −0.821 | −28 | 21", "PET-OMATPES | r²SCAN | P2_1/c | 13.30 | −0.798 | −30 | 27", "PET-OMat | PBE | P2_1/c | 13.47 | −0.799 | −44 | 9", "MACE-MPA-0 | PBE | P2_1/c | 13.42 | −0.809 | −41 | 25", "Each potential's energies are on its own scale. It relaxed the elements too, and the listed phases that were likeliest to compete: 3 compounds of other formulas and 2 other structures of this formula. In PET-MAD the energy above these competing phases is 21 meV per atom, which is the height above the lowest other listed structure.", "In each potential, the lowest mixture is 64% Rh₄Si₅ (from the Materials Project, space group P2_1/m) and 36% Rh₃Si₂ (from the Materials Project, space group P-3m1), by atoms. In each potential, the formula's lowest other listed structure is RhSi (from the Materials Project, space group Pnma).", "Relaxing the crystal took 12 steps in PET-MAD, 17 steps in PET-OMATPES (from PET-MAD's result), 12 steps in PET-OMat and 11 steps in MACE-MPA-0."]}, "run_times": {"this_calculation": ["The learned potentials MACE-MPA-0, PET-MAD, PET-OMat and PET-OMATPES, relaxation in each, 10 runs: from 22 s (1 atom) to 42 s (18 atoms) on 4 vCPUs (AMD EPYC), summing to 5.0 min."]}}